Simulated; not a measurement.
{"formula": "Sr2GeS8O28", "space_group": "P2_1/c", "property": "relaxed structure and formation energy", "method": {"name": "r²SCAN", "program": "dft", "known_error": "On oxides and halides in our tests, it missed measured formation enthalpies by 0.07 eV per atom and volumes by 1% on average. Its competing phases and elements may have used any of our builds. Put on one zero, their energies agreed within 0.13 meV per atom in nine of ten, but about one magnetic run in fifty ended in another state."}, "notes": ["A learned potential took the relaxation's first steps, and DFT finished it. No distortion of lower symmetry was looked for, except any that an order of spins or orbitals brings, so the crystal may be unstable against one.", "The hull is built from a list of measured and predicted phases of these elements, in the same method. Most of those were relaxed by a learned potential and then loosely by DFT, which in a few left the potential's cell as it was.", "A label such as S1 counts that element's sites, in the structure's order.", "Our list of phases has no other structure of this formula, so none was compared.", "The gap in r²SCAN is typically 20 to 30% too narrow, by our tests."], "values": {"formation_energy_eV_per_atom": -1.648, "energy_above_hull_meV_per_atom": 0, "cohesive_energy_eV_per_atom": 4.49, "band_gap_eV": 4.48, "gap_is_direct": true, "least_direct_gap_eV": 4.48, "density_g_per_cm3": 2.82, "volume_Å3_per_atom": 14.39, "magnetic_order": "none", "dimensions_of_bonding": 3, "is_polar": false, "nearest_neighbours_Å": {"S–O": 1.42, "Ge–O": 1.86, "Sr–O": 2.53}, "neighbours": {"Sr": "9 O at 2.53 to 2.89 Å", "Ge": "6 O (2 at 1.86, 2 at 1.88 and 2 at 1.89 Å) [GeO₆ octahedron]", "S1, S3 and S4": "4 O at 1.42 to 1.64 Å", "S2": "4 O (1 at 1.43, 2 at 1.44 and 1 at 1.73 Å)", "O1, O11, O12, O13 and O14": "1 S at 1.42 to 1.43 Å and 1 Sr at 2.60 to 2.89 Å", "O2, O7, O9 and O10": "1 S at 1.43 to 1.44 Å and 1 Sr at 2.53 to 2.57 Å", "O3 and O6": "2 S at 1.56 to 1.73 Å (122 to 123° apart)", "O4, O5 and O8": "1 S at 1.51 to 1.53 Å and 1 Ge at 1.86 to 1.89 Å (S–O–Ge 129 to 132°)"}, "lowest_mixture_of_other_formulas": [{"formula": "SrS3O10", "space_group": "P2_1/c", "share_of_atoms": 0.718, "formation_energy_eV_per_atom": -1.731, "structure_is_by_analogy": true}, {"formula": "Ge(SO4)2", "space_group": "P-3", "share_of_atoms": 0.282, "formation_energy_eV_per_atom": -1.385, "structure_is_from": "our own calculations"}], "energy_above_that_mixture_meV_per_atom": -15}, "structure": {"cell": {"a": 7.005, "b": 13.101, "c": 13.39, "beta": 114.04}, "sites": [["Sr", "4e", 0.3555, 0.1359, 0.6589], ["Ge", "2a", 0, 0, 0], ["S", "4e", 0.1246, 0.7201, 0.5883], ["S", "4e", 0.1853, 0.5284, 0.895], ["S", "4e", 0.2654, 0.0833, 0.2291], ["S", "4e", 0.2801, 0.1505, 0.9397], ["O", "4e", 0.0354, 0.6972, 0.0147], ["O", "4e", 0.0368, 0.0431, 0.6578], ["O", "4e", 0.0439, 0.1865, 0.8614], ["O", "4e", 0.081, 0.0223, 0.1492], ["O", "4e", 0.1419, 0.6258, 0.5276], ["O", "4e", 0.2188, 0.0826, 0.3336], ["O", "4e", 0.2489, 0.1885, 0.1977], ["O", "4e", 0.2457, 0.0604, 0.0013], ["O", "4e", 0.2661, 0.0063, 0.5062], ["O", "4e", 0.3079, 0.6037, 0.8695], ["O", "4e", 0.311, 0.7364, 0.6838], ["O", "4e", 0.3631, 0.1196, 0.8637], ["O", "4e", 0.3821, 0.2313, 0.0139], ["O", "4e", 0.4583, 0.0323, 0.2492]], "relaxed_in": "r²SCAN", "before_relaxation": {"source": "a calculated one from the Materials Project", "space_group": "P2_1/c", "cell": {"a": 6.962, "b": 13.051, "c": 13.325, "beta": 114.11}, "sites": [["Sr", "4e", 0.3578, 0.136, 0.6595], ["Ge", "2a", 0, 0, 0], ["S", "4e", 0.1229, 0.7212, 0.5892], ["S", "4e", 0.1833, 0.5285, 0.8955], ["S", "4e", 0.2649, 0.0844, 0.2298], ["S", "4e", 0.2848, 0.1503, 0.9405], ["O", "4e", 0.0333, 0.6965, 0.0151], ["O", "4e", 0.0393, 0.0427, 0.6585], ["O", "4e", 0.0477, 0.187, 0.8615], ["O", "4e", 0.0801, 0.0231, 0.1497], ["O", "4e", 0.1422, 0.6267, 0.5291], ["O", "4e", 0.2185, 0.083, 0.3347], ["O", "4e", 0.247, 0.1895, 0.1984], ["O", "4e", 0.2482, 0.0604, 0.0018], ["O", "4e", 0.2636, 0.0057, 0.5068], ["O", "4e", 0.3065, 0.6036, 0.87], ["O", "4e", 0.3087, 0.7379, 0.6853], ["O", "4e", 0.3681, 0.1192, 0.8647], ["O", "4e", 0.3873, 0.2308, 0.015], ["O", "4e", 0.4585, 0.0338, 0.2499]]}}, "notes_on_the_results": {"notes": ["Through its 9 O, Sr shares corners with 9 S. Through its 6 O, Ge shares corners with 6 S. Through their 4 O, S1, S3 and S4 each share corners with 2 Sr, 1 Ge and 1 S (S–O–S 122 to 123°). Through its 4 O, S2 shares corners with 3 Sr and 1 S (S–O–S 123°).", "The formation energy is relative to fcc Sr (ferromagnetic in r²SCAN, unlike the real metal; the moments lower that metal by about 8 meV per Sr atom), diamond Ge, orthorhombic S₈ and O₂ molecules.", "The relaxed crystal is itself among the listed phases, one from the Materials Project, and the Materials Project or the COD lists a sample in its space group.", "No moments survive from a start with parallel spins.", "The band gap is direct, at Γ."]}, "run_times": {"relaxation_and_ground_state": ["The learned potential PET-MAD, first guess at the structure, which DFT may not use (78 atoms): 21 s on 4 vCPUs (AMD EPYC).", "r²SCAN single point, 2 runs (78 atoms): 38 s (45 k-points) and 52 s (12 k-points, spin-polarised) on 16 vCPUs (AMD EPYC).", "r²SCAN relaxation (78 atoms, 12 k-points, 10 steps): 54 s on 16 vCPUs (AMD EPYC).", "r²SCAN single point with band energies, 2 runs (78 atoms, 12 k-points): 25 s (bands at 5 k-points) and 74 s (bands at 56 k-points) on 16 vCPUs (AMD EPYC).", "Together these used 66 vCPU-minutes."]}}